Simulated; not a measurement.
{"formula": "BaMgF6", "space_group": "C2/m", "property": "refractive index and optical absorption", "method": {"name": "r²SCAN by independent particles, moved to HSE06's gap, without excitons, local fields, phonons or spin–orbit coupling", "program": "dft", "known_error": "We have no test on magnets, and in our tests on 54 other crystals with direct gaps over 1.2 eV, it missed the refractive index measured below the gap by 3% on average."}, "notes": ["In a magnet one shift for all transitions is crude, and those within an ion's own shell, which colour many such crystals, are missing.", "The onsets share the error of HSE06's gap. We have no test on such magnets, and in our tests on 44 magnetic insulators of 3d metals HSE06 missed the measured gap by 0.7 eV on average.", "Coordinates of k are in the reciprocal axes of the conventional cell.", "The remaining notes are on the crystal's structure and ground state.", "Where the moments lie on non-metals, the gap in r²SCAN can be far narrower than a hybrid functional's.", "r²SCAN can choose the wrong magnetic order, or give one to a crystal that really has none."], "caution": "The crystal's structure or ground state is in some doubt; see the notes after the results.", "values": {"refractive_index_at_long_wavelengths": 1.66, "electronic_permittivity": 2.83, "refractive_index_at_589_nm": 1.76, "refractive_index_at_589_nm_by_polarisation": {"at 41° from a": 1.43, "along b": 1.53, "at 34° from c": 2.32}, "birefringence_at_long_wavelengths": 0.644, "birefringence_at_589_nm": 0.887, "abbe_number": 6.5, "onset_of_direct_absorption_at_1_per_μm_eV": 3.16, "onset_above_band_gap_eV": 0.07, "onset_of_direct_absorption_at_10_per_μm_eV": 3.24, "direct_absorption_at_589_nm_per_μm": 0, "efficiency_of_an_ideal_solar_cell_0.5_μm_thick_by_direct_absorption_percent": 3.1}, "structure": {"cell": {"a": 6.707, "b": 8.022, "c": 4.368, "beta": 96.75}, "sites": [["Ba", "2a", 0, 0, 0], ["Mg", "2d", 0, 0.5, 0.5], ["F", "4i", 0.2215, 0, 0.5463], ["F", "8j", 0.0841, 0.3276, 0.8299]], "relaxed_in": "r²SCAN", "starting_structure": "a calculated one from the Alexandria database"}, "ground_state": {"method": "r²SCAN", "program": "dft", "energy_above_hull_meV_per_atom": 87, "magnetic_order": "ferromagnetic", "kind_of_order_is_decided_in_this_method": false}, "notes_on_the_results": {"notes": ["Every transition is moved up by 1.49 eV, which makes the least direct gap 3.11 eV, as in HSE06. The band gap in HSE06 is 3.09 eV, and without phonons nothing is absorbed between the two.", "The transition across r²SCAN's least direct gap, at the zone-boundary point k = (0, 0, 0.5), is forbidden or nearly so: its Kane energy 2|p|²/m is under 0.01 eV. No transition at that point up to 3.0 eV higher has a mean Kane energy of 1 eV.", "Some polarisation reaches 1 per μm at 3.13 eV, and at 3.37 eV all of them do, a spread of 0.25 eV. The first polarisation lies along b and the last at 40° from a, 90° apart.", "Up to 10 eV, the mean ε₂, smoothed by 0.1 eV, has peaks of 6.7 at 3.4 eV, 0.92 at 4.7 eV and 2.4 at 5.4 eV.", "The mean indices, the absorption, its onsets and the efficiency are from n and k averaged over the three principal polarisations, whose permittivities are the eigenvalues of the complex tensor. The electronic permittivity is the mean of those eigenvalues in the static limit, and so needn't be the mean index squared.", "Sunlight (AM1.5G) offers 1.4 mA/cm² above the band gap of 3.09 eV, of which a film 500 nm thick on a mirror, with no reflection at its front, absorbs 1.2. With only the radiative loss of a perfect absorber with that gap, a film's efficiency would be 3.1%.", "At photon energies where a polarisation has a negative ε₁ and an ε₂ under 0.05, it reflects light and hardly absorbs it, so its k counts as zero in the absorption, the onsets and the efficiency.", "The remaining notes are on the crystal's structure and ground state.", "The magnetic order is undecided, since the lowest states are too close to rank with confidence.", "The gap depends on the order: in r²SCAN and on the same k-points, another state, with opposed spins and no net moment, has a gap that is 0.15 eV wider."]}, "run_times": {"this_property": ["HSE06 single point with band energies (8 atoms, 64 k-points, bands at 2 k-points, spin-polarised): 16 s on 16 vCPUs (AMD EPYC).", "r²SCAN single point with independent-particle optics (8 atoms, 336 k-points, 168-point k-mesh for the optics, 63 bands, k·p interpolation between the k-points, spin-polarised): 23 s on 16 vCPUs (AMD EPYC).", "r²SCAN single point with independent-particle optics (8 atoms, 336 k-points, 1 k-point for the optics, 18 empty bands, spin-polarised): 21 s on 16 vCPUs (AMD EPYC).", "Together these used 16 vCPU-minutes."]}}